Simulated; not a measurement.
{"formula": "C2H18F6N8O2Si", "space_group": "P-1", "property": "orbital make-up of the electronic states", "method": {"name": "r²SCAN+rVV10, with Löwdin's projections of the states", "program": "our DFT code", "known_error": "In our tests on 61 crystals, our DFT code and VASP agreed within 0.05 eV on a centre and 1 point on a share nine times in ten, but another choice of orbitals often changes a share by 10 to 60% of itself, and typically moves a centre by 0.1 eV, or by 0.3 for an early metal's d and 0.7 for a metal's p."}, "notes": ["Our DFT code projects the states on free atoms' orbitals, made orthogonal by Löwdin's method, and our own script averages over energy, so counts and shares are approximate.", "A shell's centre is the mean energy of the middle 80% of its filled states, over all its element's atoms, and its marks are the means around their 10% and 90% points. Its count includes its share of the bonds, so a formally empty shell has one too.", "What a shell has below the lowest energy that is counted, as in the 2s bands of N, O and F, is left out, so its count can be short.", "Energies are from the valence-band top, and states are counted down to −12 eV. A shell may have gaps between its marks, so its centre is a mean and needn't be a level. Weight in a distant band can pull a mark far out, and the centre too.", "The shares of the highest filled and the lowest empty state are means over any states that are degenerate with them. Those within 0.3 eV can differ, since a flatter band nearby can outweigh that state.", "The remaining notes are on the crystal's structure and ground state.", "In a crystal of molecules, the gap in r²SCAN+rVV10 was typically 35 to 45% narrower than by G₀W₀ in our tests."], "caution": "Some of these results are doubtful; see the notes after them.", "structure": {"cell": {"a": 6.39, "b": 6.516, "c": 7.667, "alpha": 73.73, "beta": 84.01, "gamma": 91.87}, "sites": [["Si", "1a", 0, 0, 0], ["C", "2i", 0.4756, 0.238, 0.5232], ["O", "2i", 0.2736, 0.4565, 0.1354], ["N", "2i", 0.1747, 0.6773, 0.6235], ["N", "2i", 0.2698, 0.2408, 0.51], ["N", "2i", 0.3926, 0.6788, 0.6301], ["N", "2i", 0.4497, 0.8417, 0.3183], ["H", "2i", 0.1138, 0.5238, 0.6777], ["H", "2i", 0.1115, 0.7661, 0.7033], ["H", "2i", 0.1617, 0.1672, 0.617], ["H", "2i", 0.2221, 0.3818, 0.0534], ["H", "2i", 0.2239, 0.3082, 0.3848], ["H", "2i", 0.2565, 0.6077, 0.0809], ["H", "2i", 0.2933, 0.8612, 0.3183], ["H", "2i", 0.457, 0.6163, 0.7483], ["H", "2i", 0.4499, 0.08, 0.7933], ["F", "2i", 0.0531, 1.0065, 0.2102], ["F", "2i", 0.1237, 0.246, 0.9064], ["F", "2i", 0.2323, 0.8874, 0.9674]], "relaxed_in": "r²SCAN+rVV10", "starting_structure": "a measured one from the Crystallography Open Database"}, "values": {"filled_shells": {"Si 3p": {"electrons_per_atom": 0.6, "centre_eV": -6.13, "lower_mark_eV": -6.7, "upper_mark_eV": -5.3}, "C 2p": {"electrons_per_atom": 1.8, "centre_eV": -6.04, "lower_mark_eV": -8.8, "upper_mark_eV": -4.1}, "O 2p": {"electrons_per_atom": 5.0, "centre_eV": -3.63, "lower_mark_eV": -7.4, "upper_mark_eV": -1.3}, "N 2p": {"electrons_per_atom": 4.0, "centre_eV": -4.71, "lower_mark_eV": -9.2, "upper_mark_eV": -0.3}, "H 1s": {"electrons_per_atom": 0.4, "centre_eV": -7.16, "lower_mark_eV": -9.6, "upper_mark_eV": -4.2}, "F 2p": {"electrons_per_atom": 5.6, "centre_eV": -4.06, "lower_mark_eV": -6.7, "upper_mark_eV": -2.5}}, "shares_within_0.3_eV_of_the_valence_band_top_percent": {"N 2p": 92, "H 1s": 5, "F 2p": 1, "the rest": 2}, "shares_within_0.3_eV_of_the_conduction_band_bottom_percent": {"C 2p": 26, "H 1s": 25, "N 2p": 23, "Si 3p": 1, "O 2p": 1, "F 2p": 1, "the rest": 24}, "shares_of_the_highest_filled_state_percent": {"N 2p": 93, "H 1s": 5, "F 2p": 1, "the rest": 1}, "shares_of_the_lowest_empty_state_percent": {"H 1s": 53, "N 2p": 4, "O 2p": 1, "C 2p": 1, "F 2p": 1, "the rest": 40}}, "ground_state": {"method": "r²SCAN+rVV10", "program": "our DFT code", "energy_above_hull_meV_per_atom": 88, "magnetic_order": "none"}, "notes_on_the_results": {"notes": ["The rest of the states lies in shells that aren't named, such as most elements' outer s, or in no orbital, as between the atoms. At the lowest empty state it is so large that the named shells are a poor description.", "The remaining notes are on the crystal's structure and ground state.", "Its volume ends 7% smaller than in the measured structure from which it began. The calculation leaves out thermal and zero-point expansion."]}, "run_times": {"this_property": ["Our DFT code, r²SCAN+rVV10 single point with density of states (37 atoms, 4×4×4 k-mesh, 648-point k-mesh for the density of states): 52 s on 16 vCPUs (AMD EPYC)."]}}